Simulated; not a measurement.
{"formula": "Sb4O5Cl2", "space_group": "P2_1/c", "property": "refractive index and optical absorption", "method": {"name": "r²SCAN+rVV10 by independent particles, moved to HSE06's gap, without excitons, local fields, phonons or spin–orbit coupling", "program": "dft", "known_error": "In our tests on 54 crystals with direct gaps over 1.2 eV, it missed the refractive index measured below the gap by 3% on average, while Abbe numbers were about a quarter too high, and absorption near the edge was often only half the measured."}, "notes": ["Local fields would lower the index and the absorption most for light polarised perpendicular to its layers. In our tests on four layered semiconductors, that index less the one within the layers was 0.2 to 0.6 too high, so a large birefringence may be half the real one, and a small one many times too small or of the wrong sign. If p, d or f levels of Sb form a band edge, spin–orbit coupling mixes them, which can brighten a weak or forbidden transition, though not one that parity forbids, and can shrink the spread between polarisations.", "The onsets share the error of HSE06's gap. In our tests on 31 oxides and halides of Zn, Cd, Ga, In, Ge, Sn or Sb, HSE06's gap was nearly always narrower than the measured one, by 0.55 eV on average.", "Coordinates of k are in the reciprocal axes of the conventional cell.", "The remaining notes are on the crystal's structure and ground state.", "The gap in r²SCAN+rVV10 is typically 20 to 30% too narrow, by our tests.", "With spin–orbit coupling a gap in r²SCAN+rVV10 is usually too narrow, so it needn't be nearer the real one than the gap without."], "caution": "Some of these results are doubtful; see the notes after them.", "structure": {"cell": {"a": 6.246, "b": 5.135, "c": 13.42, "beta": 98.51}, "sites": [["Sb", "4e", 0.1874, 0.223, 0.5536], ["Sb", "4e", 0.2074, 0.6143, 0.8001], ["O", "2a", 0, 0, 0], ["O", "4e", 0.0708, 0.0072, 0.4186], ["O", "4e", 0.0728, 0.1632, 0.2098], ["Cl", "4e", 0.4879, 0.2073, 0.885]], "relaxed_in": "r²SCAN+rVV10", "starting_structure": "a measured one from the Crystallography Open Database"}, "values": {"refractive_index_at_long_wavelengths": 2.17, "electronic_permittivity": 4.69, "refractive_index_at_589_nm": 2.26, "refractive_index_at_589_nm_by_polarisation": {"at 33° from a": 2.2, "at 24° from c": 2.25, "along b": 2.32}, "birefringence_at_long_wavelengths": 0.097, "birefringence_at_589_nm": 0.115, "abbe_number": 17, "onset_of_direct_absorption_at_1_per_μm_eV": 3.98, "onset_above_band_gap_eV": 0.46, "onset_of_direct_absorption_at_10_per_μm_eV": 4.25, "direct_absorption_at_589_nm_per_μm": 0, "efficiency_of_an_ideal_solar_cell_0.5_μm_thick_by_direct_absorption_percent": 0.0}, "measured": ["The measured optical gap is 3.38 eV, from a Tauc plot that assumes a direct gap, at an unstated temperature, by diffuse reflectance, on a powder, taken here to be of the form with space group P2_1/c (Yang et al., Scientific Reports, 2016).", "A measured optical gap includes the effect of vibrations, which usually narrow it, by as much as 1 eV in the widest gaps. The exciton's binding lowers it too, and only some calculations include that. It can lie above a calculated one where the gap is indirect or forbidden, or where it is read from a Tauc plot, which depends on the kind of transition that is assumed."], "ground_state": {"method": "r²SCAN+rVV10", "program": "dft", "energy_above_hull_meV_per_atom": 0, "magnetic_order": "none"}, "notes_on_the_results": {"notes": ["Every transition is moved up by 0.62 eV, which makes the least direct gap 3.95 eV, as in HSE06. The band gap in HSE06 is 3.52 eV, and without phonons nothing is absorbed between the two.", "The transition across r²SCAN+rVV10's least direct gap, at a point near k = (0.04, 0.03, −0.04), is weak: its Kane energy 2|p|²/m is 0.37 eV, as a mean over polarisations. The first transition at that point whose mean Kane energy is 1 eV or more lies 0.09 eV higher.", "Some polarisation reaches 1 per μm at 3.95 eV, and at 4.19 eV all of them do, a spread of 0.24 eV. The first polarisation lies at 28° from a and the last at 22° from c, 87° apart.", "Up to 11 eV, the mean ε₂, smoothed by 0.1 eV, has a peak of 6.8 at 6.1 eV.", "Spin–orbit coupling, which is left out, narrows the least direct gap by 0.07 eV, and may move the onsets by as much."]}, "run_times": {"this_property": ["HSE06 single point with band energies (22 atoms, 24 k-points, bands at 8 k-points): 93 s on 16 vCPUs (AMD EPYC).", "r²SCAN+rVV10 single point with independent-particle optics, 2 runs (22 atoms, 48 k-points): 20 s (1 k-point for the optics, 40 empty bands) and 4.1 min (83 empty bands, k·p interpolation between the k-points) on 16 vCPUs (AMD EPYC).", "Together these used 95 vCPU-minutes."]}}